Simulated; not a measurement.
{"formula": "Ca3Pd8Zn", "space_group": "R3m", "property": "optical response and colour of a metal", "method": {"name": "r²SCAN", "program": "dft", "known_error": "In our tests on 21 metals, its reflectance near 633 nm missed the measured one by 4 percentage points in the median, but by 19 to 28 in copper, TiN and AuAl₂, and in an earlier test by 38 in VN."}, "notes": ["The spectrum is that of independent particles, without local fields or spin–orbit coupling. The free electrons' damping isn't calculated, but taken as 0.1 eV. The transitions between bands are smeared by 0.1 eV, and their lifetimes, which would smooth peaks and dips, are left out.", "A reflectance is a flat surface's at normal incidence, and the colour is that of its mirror reflection in daylight. They and ε are means over polarisations. The film is free-standing and has that mean ε, and the sunlight is AM1.5G. The sphere is far smaller than the wavelength, and a value for a range is a mean over photon energy.", "The lowest plasmon is taken as the first energy at which ε₁ rises through zero with an ε₂ under 2, or under 5 if that zero is sharp. The strongest peak of energy loss can lie far higher. Over 8 eV ε₁ often grazes zero, so the plasmon can be many eV wide, and another zero could have counted. Its energy hasn't been tested against measurement."], "structure": {"cell": {"a": 5.367, "c": 26.225}, "sites": [["Ca", "3a", 0, 0, 0], ["Ca", "3a", 0, 0, 0.1294], ["Ca", "3a", 0, 0, 0.5152], ["Pd", "3a", 0, 0, 0.3165], ["Pd", "3a", 0, 0, 0.8172], ["Pd", "9b", 0.1677, 0.8323, 0.3993], ["Pd", "9b", 0.1665, 0.8335, 0.9014], ["Zn", "3a", 0, 0, 0.6422]], "relaxed_in": "r²SCAN", "starting_structure": "a guess, made by putting other elements into a known structure and scaling its cell"}, "values": {"unscreened_plasma_energy_of_free_electrons_eV": 3.57, "least_unscreened_plasma_energy_over_polarisations_eV": 3.33, "polarisation_of_plasmon_and_onset": "none, as they are those of the mean ε", "lowest_plasmon_eV": 9.02, "interband_onset_eV": null, "reflectance_percent": {"450 nm": 54, "550 nm": 56, "633 nm": 59, "650 nm": 61}, "permittivity_at_633_nm": {"ε1": -6.5, "ε2": 15}, "interband_ε2": {"0.5 eV": 76, "0.75 eV": 52, "1 eV": 39, "1.25 eV": 39, "1.5 eV": 27, "2 eV": 15, "3 eV": 9.9, "5 eV": 5.3}, "plasmonic_quality_−ε1/ε2_at_633_nm": 0.43, "colour_CIELAB": {"L*": 80, "a*": 2, "b*": 3, "C*": 3}, "sunlight_absorbed_by_an_opaque_piece_percent": 37, "daylight_through_a_10_nm_film_percent": 30, "width_of_hyperbolic_range_eV": 0.0, "absorption_of_a_small_sphere_in_water_um2_per_um3": {"400 to 700 nm": 21, "700 to 1350 nm": 4.5}, "mean_interband_ε2_from_800_to_2500_nm": 45}, "ground_state": {"method": "r²SCAN", "program": "dft", "energy_above_hull_meV_per_atom": 82, "magnetic_order": "none"}, "notes_on_the_results": {"notes": ["The free electrons' plasma energy is 3.57 eV (3.7 across c and 3.3 along c). With the transitions between bands, the lowest plasmon lies at 9.02 eV, where the mean ε₁ rises through zero and ε₂, with the free electrons' part, is 1.3.", "The mean ε₂ of the transitions between bands is already over 1 at 0.3 eV, the lowest energy that is looked at, so no onset is given. A clear window, in which it stays under 1 just above the plasmon, is looked for only where the plasmon lies under 5 eV.", "The absorption of a small sphere of it in water has no strong, clear peak between 0.5 and 5 eV, but rises to 86 μm² per μm³ by 5 eV. The sphere's plasmon needs ε₁ near −3.5 and a small ε₂.", "From 0.39 eV to 0.56 eV, ε₁ is negative for one polarisation and positive for another. But to count as hyperbolic it has to be larger in size than ε₂ in both, and no such range is 0.05 eV wide. Within that stretch it comes nearest at 0.44 eV, where ε is −22 + 75i across c and 23 + 86i along c."]}, "run_times": {"this_property": ["r²SCAN single point with independent-particle optics (12 atoms, 256 k-points, 213 bands, k·p interpolation between the k-points): 3.3 min on 4 vCPUs (AMD EPYC)."]}}